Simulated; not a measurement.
{"formula": "ZrTiCr4", "space_group": "P-3m1", "property": "Bader charges", "method": {"name": "r²SCAN, with Bader's analysis of the density", "program": "our DFT code", "known_error": "In our tests on over 100 crystals, our DFT code's and VASP's mean charges of an element differed by 0.01 e in the median, and by about 0.3 e at most, in perchlorates, where our DFT code's match a calculation with all the electrons."}, "notes": ["Sites are numbered by element in the order of the structure's list, and are given only where an element's atoms differ by 0.05 e or more.", "A Bader charge is not an oxidation state: in a salt it's usually smaller, and in an alloy it also counts how the atoms share the space.", "Our own script averages the atoms' charges, and gives any maximum of the density on a bond between two like atoms of a non-metal or metalloid to those atoms.", "Electrons between the atoms, as in an electride, count as an atom's unless the density has a maximum there.", "The remaining notes are on the crystal's structure and ground state.", "r²SCAN puts the magnetic metals Cr, Fe and Co too low in energy beside many of their compounds, so one that has been made can seem unstable, most of all where that element is among its competing phases.", "r²SCAN can give a metal moments that are too large, or that the real one lacks, and can choose the wrong order."], "caution": "The crystal's structure or ground state is in some doubt; see the notes after the results.", "values": {"mean_charges_e": {"Zr": 1.23, "Ti": 1.25, "Cr": -0.62}, "charges_of_unlike_sites_e": {"Cr1": -0.61, "Cr2": -0.66, "Cr3": -0.61}, "mean_basin_volumes_Å3": {"Zr": 14.4, "Ti": 10.9, "Cr": 15.3}}, "structure": {"cell": {"a": 5.006, "c": 7.984}, "sites": [["Zr", "2d", "1/3", "2/3", 0.0658], ["Ti", "2d", "1/3", "2/3", 0.4436], ["Cr", "1a", 0, 0, 0], ["Cr", "1b", 0, 0, 0.5], ["Cr", "6i", 0.1699, 0.8301, 0.7383]], "relaxed_in": "r²SCAN", "starting_structure": "a calculated one from the Materials Project"}, "ground_state": {"method": "r²SCAN", "program": "our DFT code", "energy_above_hull_meV_per_atom": 153, "magnetic_order": "antiferromagnetic"}, "notes_on_the_results": {"notes": ["The remaining notes are on the crystal's structure and ground state.", "Another structure of this formula, one from the Materials Project in space group F-43m, lies 11 meV per atom below the crystal.", "In its magnetic order, a distortion strains the crystal by up to 0.6%, which is averaged out in the structure that is given."]}, "run_times": {"this_property": ["Our DFT code, r²SCAN single point with Bader charges (24 atoms, 350 k-points, spin-polarised): 3.6 min on 16 vCPUs (Intel Xeon)."]}}